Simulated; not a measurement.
{"formula": "PtSnTe", "space_group": "P2_13", "property": "refractive index and optical absorption", "method": {"name": "r²SCAN with spin–orbit coupling, by independent particles, with the shift that would give HSE06's gap without the coupling, and without excitons, local fields or phonons", "program": "dft", "known_error": "In our tests it missed 15 measured gaps of compounds of Tl, Pb or Bi by 0.4 eV on average, mostly too low, and eight refractive indices were 4% too high."}, "notes": ["Each transition is smeared by 0.1 eV, which limits how well an onset is placed.", "The onsets share the error of HSE06's gap. In our tests on nine compounds of Pd, Pt or Ir without moments, none an oxide, fluoride or chloride, HSE06 missed the measured gap by 0.3 eV on average, either way."], "caution": "Some of these results are doubtful; see the notes after them.", "values": {"refractive_index_at_long_wavelengths": 5.18, "electronic_permittivity": 26.9, "refractive_index_at_589_nm": 5.33, "abbe_number": null, "onset_of_direct_absorption_at_1_per_μm_eV": 0.5, "onset_above_band_gap_eV": 0.23, "onset_of_direct_absorption_at_10_per_μm_eV": 1.1, "direct_absorption_at_589_nm_per_μm": 54, "efficiency_of_an_ideal_solar_cell_0.5_μm_thick_by_direct_absorption_percent": 3.4}, "structure": {"cell": {"a": 6.544}, "sites": [["Pt", "4a", 0.2533, 0.2533, 0.2533], ["Sn", "4a", 0.8761, 0.8761, 0.8761], ["Te", "4a", 0.6231, 0.6231, 0.6231]], "relaxed_in": "r²SCAN", "starting_structure": "a calculated one from the Materials Project"}, "ground_state": {"method": "r²SCAN", "program": "dft", "energy_above_hull_meV_per_atom": 14, "magnetic_order": "none"}, "notes_on_the_results": {"notes": ["Every transition is moved up by 0.09 eV, which without the coupling would make the least direct gap 0.53 eV, as in HSE06. The coupling narrows r²SCAN's least direct gap by 0.03 eV, to 0.41 eV, which the shift makes 0.50 eV. It widens r²SCAN's band gap by 0.01 eV, and the same change turns the 0.25 eV in HSE06 into 0.26 eV.", "Up to 7 eV, the mean ε₂, smoothed by 0.1 eV, has a peak of 30 at 2.3 eV.", "Light of 589 nm lies above the direct gap, so the index there is the real part of a complex one, which we haven't tested and which can change fast with the wavelength. The index doesn't rise from 656 nm to 486, where it is 5.15 and 4.30, so it has no Abbe number.", "Sunlight (AM1.5G) offers 69.0 mA/cm² above the band gap of 0.26 eV, of which a film 500 nm thick on a mirror, with no reflection at its front, absorbs 66.2 by direct transitions. With only the radiative loss of a perfect absorber with that gap, a film's efficiency would be 3.4%.", "Without the coupling, by the same functional and shift, absorption would reach 1 per μm at 0.53 eV, which is 0.28 eV above its band gap of 0.25 eV; at 589 nm the absorption would be 51 per μm and the index 5.40; a film's efficiency would be 2.9%.", "The coupling could be strong enough here to have inverted the bands, which this crystal's symmetry wouldn't show. If it has, this isn't an ordinary insulator's spectrum.", "The remaining notes are on the crystal's structure and ground state.", "The crystal lies 14 meV per atom above another structure of this formula, one built by analogy in space group Pbca.", "Without spin–orbit coupling, a narrow gap in r²SCAN of a compound of Sb, Te, Hg or Tl can be too wide as well as too narrow."]}, "run_times": {"this_property": ["r²SCAN single point (12 atoms, 32 k-points): 10 s on 4 vCPUs (AMD EPYC).", "HSE06 single point with band energies, 3 runs (12 atoms, 54 k-points): from 34 s (bands at 6 k-points) to 63 s (bands at 5 k-points) on 16 vCPUs (AMD EPYC), summing to 2.4 min.", "HSE06 single point (12 atoms, 54 k-points): 41 s on 16 vCPUs (Intel Xeon Platinum 8375C).", "r²SCAN+SOC single point with band energies (12 atoms, 54 k-points, with a search for the band edges over many further k-points): 24 s on 16 vCPUs (AMD EPYC).", "r²SCAN+SOC ground state and band symmetries (12 atoms, 4×4×4 k-mesh): 58 s on 16 vCPUs (AMD EPYC).", "r²SCAN+SOC single point with independent-particle optics (12 atoms, 5×5×5 k-mesh, 20×20×20 k-mesh for the optics, 338 bands): 19 min on 16 vCPUs (AMD EPYC).", "r²SCAN single point with independent-particle optics (12 atoms, 5×5×5 k-mesh, 20×20×20 k-mesh for the optics, 169 bands): 2.5 min on 16 vCPUs (AMD EPYC).", "r²SCAN single point with independent-particle optics (12 atoms, 108 k-points, 169 bands, k·p interpolation between the k-points): 90 s on 4 vCPUs (AMD EPYC).", "Together these used 7.1 vCPU-hours."]}}